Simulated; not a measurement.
{"formula": "MgCoP", "space_group": "Pnma", "property": "magnetic ground state among collinear orders", "method": {"name": "r²SCAN", "program": "dft", "known_error": "On metals of V to Ni other than oxides and halides in our tests, it told rightly whether a magnet has a net moment or is an antiferromagnet in 82 of 96, made strong magnets' net moments 14% too large on average, and gave moments to 13 of 22 that have no magnetic order. Its competing phases and elements may have used any of our builds. Put on one zero, their energies agreed within 0.13 meV per atom in nine of ten, but about one magnetic run in fifty ended in another state."}, "notes": ["The moments are spins alone, and a site's is that within a sphere whose radius is about 0.4 of its atom's shortest bond.", "r²SCAN puts the magnetic metals Cr, Fe and Co too low in energy beside many of their compounds, so one that has been made can seem unstable, most of all where that element is among its competing phases.", "Plain r²SCAN's moments in the antiferromagnetic metals that we tested were about right where the measured ones are large, but 1 to 2 μB too high where those are about 2 μB or less. Plain r²SCAN also gives moments, small or large, to many metals that have no magnetic order."], "caution": "Some of these results are doubtful; see the notes after them.", "values": {"magnetic_order": "antiferromagnetic", "kind_of_order_is_decided_in_this_method": true, "net_moment_μB_per_formula_unit": 0.0, "site_moments_μB": {"Co": [0.53, -0.53]}, "list_of_orders": [{"order": "the ground state's order (spins opposed in none of the Co–Co pairs at 2.75 Å and all at 4.02 Å)", "energy_meV_per_magnetic_atom": -4.6}, {"order": "spins opposed in none of the Co–Co pairs at 2.75 Å and half at 4.02 Å", "energy_meV_per_magnetic_atom": -0.1}, {"order": "parallel spins (0.3 μB on Co)", "energy_meV_per_magnetic_atom": 0}, {"order": "spins opposed in all of the Co–Co pairs at 2.75 Å and half at 4.02 Å (0.2 μB on only half of the Co)", "energy_meV_per_magnetic_atom": 13.4}]}, "structure": {"cell": {"a": 6.211, "b": 3.77, "c": 6.654}, "sites": [["Mg", "4c", 0.0074, 0.25, 0.1796], ["Co", "4c", 0.1477, 0.25, 0.5591], ["P", "4c", 0.2904, 0.25, 0.881]], "relaxed_in": "r²SCAN", "starting_structure": "a calculated one from the Open Quantum Materials Database"}, "ground_state": {"method": "r²SCAN", "program": "dft", "energy_above_hull_meV_per_atom": 53}, "notes_on_the_results": {"notes": ["By their coarse meshes of k-points, the list's energies can be several meV off.", "Spins are parallel out to 3.77 Å, and opposed in all of the Co–Co pairs at 4.01 Å and in all at 4.03 Å. The spins form (100) layers 1.3 to 1.8 Å apart, two up and two down.", "This is the lowest state found from 14 collinear starts. The list's distances and energies, per Co, are from rougher runs with fewer k-points, on the structure relaxed from parallel spins. With the two compared states relaxed and with the full k-points, this state lies 4.8 meV per Co below parallel spins. The list leaves out further states, from +13.5 up."]}}